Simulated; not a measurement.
{"formula": "Ca5Si2Bi", "space_group": "I4/mcm", "property": "Bader charges", "method": {"name": "r²SCAN, with Bader's analysis of the density", "program": "our DFT code", "known_error": "In our tests on over 100 crystals, our DFT code's and VASP's mean charges of an element differed by 0.01 e in the median, and by about 0.3 e at most, in perchlorates, where our DFT code's match a calculation with all the electrons."}, "notes": ["A Bader charge is not an oxidation state: in a salt it's usually smaller, and in an alloy it also counts how the atoms share the space.", "Our own script averages the atoms' charges, and gives any maximum of the density on a bond between two like atoms of a non-metal or metalloid to those atoms.", "Electrons between the atoms, as in an electride, count as an atom's unless the density has a maximum there.", "The values leave out spin–orbit coupling."], "caution": "The crystal's structure or ground state is in some doubt; see the notes after the results.", "values": {"mean_charges_e": {"Ca": 1.31, "Si": -1.99, "Bi": -2.25}, "mean_basin_volumes_Å3": {"Ca": 16.5, "Si": 39.5, "Bi": 59.1}, "electrons_outside_the_atoms_per_formula_unit": 0.31}, "structure": {"cell": {"a": 7.811, "c": 14.899}, "sites": [["Ca", "4c", 0, 0, 0], ["Ca", "16l", 0.1698, 0.6698, 0.1381], ["Si", "8h", 0.3859, 0.8859, 0], ["Bi", "4a", 0, 0, 0.25]], "relaxed_in": "r²SCAN", "starting_structure": "a calculated one from the Alexandria database"}, "ground_state": {"method": "r²SCAN", "program": "our DFT code", "energy_above_hull_meV_per_atom": 0, "magnetic_order": "ferromagnetic", "kind_of_order_is_decided_in_this_method": false}, "notes_on_the_results": {"notes": ["The density has maxima away from the nuclei, whose 0.31 electrons per formula unit belong to no atom.", "The basins leave out 3% of the cell, where the density is under 0.001 electrons per bohr³ or belongs to no atom.", "The remaining notes are on the crystal's structure and ground state.", "The magnetic order is undecided, since a rougher run with opposed spins, which are slight within the atomic spheres, ended near or below parallel spins and wasn't followed up. DFT often gives a metal weak moments that the real one lacks, so this one's may not be real."]}, "run_times": {"this_property": ["Our DFT code, r²SCAN single point with Bader charges, 2 runs (16 atoms, 200 k-points, spin-polarised): 38 to 57 s each on 16 vCPUs (AMD EPYC)."]}}